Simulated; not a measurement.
{"formula": "AlPS4", "space_group": "P-42c", "property": "piezoelectric response", "method": {"name": "r²SCAN+rVV10, from the Berry phases and stresses of strained cells, the Born charges and the vibrations at Γ, at 0 K, with the response to a field in r²SCAN", "program": "dft", "known_error": "In our tests of r²SCAN on three crystals like wurtzite, d₃₃ was 2 to 20% from the measured one, and a soft crystal's coefficients, or those whose electrons' and atoms' parts largely cancel, can be much further off."}, "notes": ["The coefficients are the independent ones of one domain, in Voigt's notation, with x along a and y in the plane of a and b. e is for a held strain, and d for a free crystal.", "The remaining notes are on the crystal's structure and ground state.", "The gap in r²SCAN+rVV10 is typically 20 to 30% too narrow, by our tests."], "caution": "Some of these results are doubtful; see the notes after them.", "structure": {"cell": {"a": 5.678, "c": 8.968}, "sites": [["Al", "2a", 0, 0, 0.25], ["P", "2b", 0.5, 0, 0.25], ["S", "8n", 0.2042, 0.2764, 0.6235]], "relaxed_in": "r²SCAN+rVV10", "starting_structure": "a calculated one from the Materials Project"}, "values": {"largest_longitudinal_e_C_per_m2": 0.01, "largest_longitudinal_d_pC_per_N": 2.2, "largest_shear_d_pC_per_N": null, "size_of_hydrostatic_d_pC_per_N": 0.0, "largest_longitudinal_g_mV_m_per_N": 44.6, "largest_thickness_coupling_k2_percent": 0.0, "largest_shear_thickness_coupling_k2_percent": 0.1, "largest_clamped_film_e31f_C_per_m2": 0.04, "largest_harvesting_figure_GPa": 0.0, "e_C_per_m2": {"e14": 0.0, "e36": -0.03}, "d_pC_per_N": null, "elastic_constants_GPa": {"C11": 74.2, "C12": 1.7, "C13": 11.3, "C33": 16.8, "C44": 11.4, "C66": 2.9}}, "ground_state": {"method": "r²SCAN+rVV10", "program": "dft", "energy_above_hull_meV_per_atom": 0, "magnetic_order": "none"}, "notes_on_the_results": {"notes": ["Strain coefficients, for a free crystal, as calculated but too unsure to count: d₁₄ = −0.1 and d₃₆ = −10.9 pC/N.", "The longitudinal e is largest in size along (x, y, z) = (0.58, 0.58, 0.58), at −0.01 C/m². Of that, −0.10 comes from the electrons with the atoms held, and +0.09 from the atoms' shifts, to which the vibration at 571 cm⁻¹ (49% P, 40% S and 11% Al, by kinetic energy) gives +0.07.", "A plate's most nearly longitudinal thickness vibration has a coupling k² of under 0.1%, however the plate is cut. A shear thickness vibration's k² is up to 0.1%, with the normal along (x, y, z) = (0.80, 0.00, 0.59).", "In a film that its substrate holds in the plane, the transverse coefficient e₃₁,f, which is the charge on its faces for a stretch in the plane, is up to 0.04 C/m² in size, with the film's normal along (x, y, z) = (0.43, 0.43, 0.80). The harvesting figure e₃₁,f²/ε is under 0.1 GPa.", "The strain coefficients d are too unsure to count one by one, since together they would change by more than a quarter with C₁₁, C₂₂, … C₆₆ each 1 GPa stiffer and the vibrations stiffer by their likely error. Most of that change comes from the elastic constants. So stiffened, the largest shear coefficient would be 8.2 pC/N. The largest longitudinal d is less sensitive, and is 2.2 pC/N in size, with the field along (x, y, z) = (0.58, 0.58, 0.58). A plate's largest voltage coefficient g is less sensitive, and is 44.6 mV m/N in size, with the field along (x, y, z) = (0.57, 0.57, 0.60). The crystal isn't polar, so an equal pressure on all sides gives no polarisation.", "No total e here reaches 0.1 C/m², and two programs' values can differ by 0.02 C/m², so e and the figures that follow from it are rough.", "Those oversensitive figures came out as follows: the largest shear coefficient 10.9 pC/N."]}, "run_times": {"this_property": ["r²SCAN+rVV10 finite-difference Γ-point phonons with their ground state (12 atoms, 36 k-points): 3.0 min on 16 vCPUs (AMD EPYC).", "r²SCAN DFPT permittivity and Born charges with their ground state (12 atoms, 36 k-points, 144-point k-mesh for the field's response in a reduced basis): 56 s on 16 vCPUs (AMD EPYC).", "r²SCAN+rVV10 single point with Berry-phase polarisation, 5 runs (12 atoms, 75 k-points): 19 to 66 s each on 4 vCPUs, summing to 3.2 min.", "Together these used 75 vCPU-minutes."]}}